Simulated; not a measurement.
{"formula": "Na2ZnSiO4", "space_group": "Pna2_1", "property": "electric field gradients and quadrupole couplings", "method": {"name": "r²SCAN", "program": "dft", "known_error": "In our tests on 74 crystals, 83 quadrupole couplings of various elements lay typically 10% from the measured ones, and within 25% four times in five, though small ones can be far off."}, "notes": ["The gradients are for atoms at rest. Vzz is the tensor's principal value of largest size. A coupling is the size of eQVzz/h, for the isotope's tabulated quadrupole moment Q (Stone, IAEA, INDC(NDS)-0833, 2021). A site's number counts its element's sites in the structure's order.", "The remaining notes are on the crystal's structure and ground state.", "The gap in r²SCAN is typically 20 to 30% too narrow, by our tests."], "caution": "Some of these results are doubtful; see the notes after them.", "structure": {"cell": {"a": 10.816, "b": 5.229, "c": 7.087}, "sites": [["Na", "4a", 0.0921, 0.2525, 0], ["Na", "4a", 0.1571, 0.7883, 0.2468], ["Zn", "4a", 0.1564, 0.7982, 0.7493], ["Si", "4a", 0.094, 0.3034, 0.498], ["O", "4a", 0.0533, 0.7623, 0.9727], ["O", "4a", 0.1094, 0.6132, 0.5248], ["O", "4a", 0.1455, 0.1649, 0.689], ["O", "4a", 0.1694, 0.2196, 0.3067]], "relaxed_in": "r²SCAN", "starting_structure": "a calculated one from the Materials Project"}, "values": {"sites": {"Na1": {"Vzz_1e21_V_per_m2": 1.36, "asymmetry": 0.94, "Vzz_axis": "at 76° to its shortest bond (to O)", "isotope": "23Na", "quadrupole_coupling_size_MHz": 3.42, "highest_NQR_line_MHz": 1.94}, "Na2": {"Vzz_1e21_V_per_m2": -0.87, "asymmetry": 0.51, "Vzz_axis": "at 28° to its shortest bond (to O)", "isotope": "23Na", "quadrupole_coupling_size_MHz": 2.18, "highest_NQR_line_MHz": 1.14}, "Zn": {"Vzz_1e21_V_per_m2": -1.52, "asymmetry": 0.63, "isotope": "67Zn", "quadrupole_coupling_size_MHz": 4.47, "highest_NQR_line_MHz": 1.26}, "Si": {"Vzz_1e21_V_per_m2": -0.43, "asymmetry": 0.59}, "O1": {"Vzz_1e21_V_per_m2": 5.99, "asymmetry": 0.19, "isotope": "17O", "quadrupole_coupling_size_MHz": 3.71, "highest_NQR_line_MHz": 1.1}, "O2": {"Vzz_1e21_V_per_m2": 5.91, "asymmetry": 0.38, "isotope": "17O", "quadrupole_coupling_size_MHz": 3.66, "highest_NQR_line_MHz": 1.07}, "O3": {"Vzz_1e21_V_per_m2": 5.68, "asymmetry": 0.48, "isotope": "17O", "quadrupole_coupling_size_MHz": 3.52, "highest_NQR_line_MHz": 1.01}, "O4": {"Vzz_1e21_V_per_m2": 5.77, "asymmetry": 0.44, "isotope": "17O", "quadrupole_coupling_size_MHz": 3.57, "highest_NQR_line_MHz": 1.04}}}, "ground_state": {"method": "r²SCAN", "program": "dft", "energy_above_hull_meV_per_atom": 0, "magnetic_order": "none"}, "notes_on_the_results": {"notes": ["Where the asymmetry is near 1, Vzz's sign and axis say little."]}, "run_times": {"this_property": ["r²SCAN single point with electric field gradients (32 atoms, 108 k-points): 15 s on 16 vCPUs (AMD EPYC)."]}}